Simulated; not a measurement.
{"material": "amorphous As₃₁Se₄₀Te₂₉", "family": "selector and phase-change alloys", "design": {"base": "Se", "second": "As", "second_percent": 31, "third": "Te", "third_percent": 29, "fourth": null, "fourth_percent": 0}, "nominal_atomic_percent": {"As": 31.0, "Se": 40.0, "Te": 29.0}, "method": "One cell of this glass, which learned potentials quenched from the melt and DFT then relaxed. One cell's values scatter about the glass's. The melts were cooled under a load, which was chosen to bring six trial glasses near their measured densities. So fast a quench leaves more disorder than a real glass has, and the composition may really crystallise or unmix. VASP then calculated the cells in r²SCAN+rVV10 at one k-point, without spin. A cell counts as relaxed if no force is over 0.15 eV/Å. A learned potential proposes how the ions follow a strain or a field, and directions in which it slides are pinned. That can leave one cell's modulus a fifth too high. The moduli are Voigt's averages, an upper bound. Neighbours are counted within 0.4 Å of the sum of their covalent radii but not across four-membered rings, and their means are over the atoms. The mean bond length averages each kind of bond's median. The formation energy is from the elements' crystals and molecules, whose runs had their own cutoff and k-meshes, with no correction. The electrons' responses are plain r²SCAN's. The spectrum is of independent electrons on a finer mesh, with the empty bands raised by HSE06's shift. Tauc's line is fitted where α is 100,000 to 400,000 per cm. The index is at 1550 nm, from that spectrum alone. The index leaves out the defects' absorption, below the Tauc gap or under 0.25 eV in r²SCAN. A nearly gapless cell's index can be a fifth from the others'.", "check_against_measurements": {"summary": "Against measurements on chalcogenide films and glasses, this method's mean error, and its root-mean-square error in a change, were: density 3% low and 4% (32 cases, and 1 with no value); Young's modulus 14% low and 20% (32 cases); index 7% high and 11% (18 cases); dielectric constant κ 4% high and 24% (8 cases, and 2 with no value); Tauc gap 22% low and 29% (27 cases). Over amorphous materials of all sorts, they were 1% high and 2% for 50 bond lengths, and 1% high and 13% for 53 coordination numbers. Between like materials the Tauc gap did no better than predicting no change. There were too few cases to judge dielectric constant κ. No formation energy or thermal conductivity was compared.", "properties": {"density": {"bar": "met", "least_change_taken_as_resolved": "10%"}, "Young's modulus": {"bar": "missed, with an error in a change of 20%, against a bar of 13% and 44% for predicting no change", "least_change_taken_as_resolved": "22%"}, "refractive index": {"bar": "missed, with an error in a change of 11%, against a bar of 3.5% and 22% for predicting no change", "least_change_taken_as_resolved": "13%"}, "mean bond length": {"bar": "missed, with an error in a change of 2.7% among films, against a bar of 2% and 22% for predicting no change", "least_change_taken_as_resolved": "4%"}, "mean coordination number": {"bar": "missed, with an error in a change of 13% (15% among films), against a bar of 10% and 69% for predicting no change", "least_change_taken_as_resolved": "17%"}}, "failed": {"Tauc gap, between like materials": "an error in a change of 29%, against a bar of 9% and 24% for predicting no change"}}, "atoms_in_the_cell": {"As": 30, "Se": 39, "Te": 28}, "density_g_per_cm3": 4.801, "youngs_modulus_gpa": 13.296, "mean_coordination": 2.412, "mean_bond_length_angstrom": 2.542, "formation_energy_ev_per_atom": 0.027, "static_dielectric_constant": 21.571, "refractive_index": 3.433, "tauc_gap_ev": 1.109, "bulk_modulus_gpa": 12.883, "shear_modulus_gpa": 5.006, "electronic_dielectric_constant": 11.236, "hse06_gap_between_levels_at_gamma_ev": 0.941, "failures": [], "structure_from_the_learned_potential": {"cubic_cell_side_angstrom": 14.36, "positions_angstrom": {"As": [[13.682, 10.196, 2.769], [8.939, 8.738, 9.765], [13.387, 13.499, 4.727], [1.367, 2.291, 6.06], [12.667, 2.611, 12.694], [1.877, 10.418, 5.739], [12.801, 4.829, 8.547], [0.369, 0.127, 12.094], [5.943, 11.513, 9.83], [11.718, 12.551, 10.333], [9.391, 1.244, 11.562], [13.635, 5.341, 12.449], [4.983, 1.702, 6.119], [2.225, 8.222, 8.265], [7.385, 6.946, 6.359], [8.452, 4.402, 2.027], [2.742, 0.34, 2.747], [9.923, 6.461, 9.327], [4.918, 8.685, 4.696], [4.022, 11.547, 1.133], [8.291, 13.558, 8.972], [10.861, 12.443, 2.37], [5.648, 2.506, 12.019], [8.044, 0.83, 1.66], [5.853, 5.817, 13.838], [0.067, 6.485, 1.198], [0.645, 13.11, 0.697], [12.32, 10.364, 9.294], [7.739, 10.986, 3.126], [3.158, 8.178, 0.804]], "Se": [[12.467, 0.259, 13.157], [11.652, 6.809, 7.686], [1.146, 4.931, 13.801], [10.674, 11.482, 12.175], [4.361, 0.595, 12.615], [8.786, 10.728, 5.265], [0.422, 2.39, 3.832], [4.76, 13.774, 1.736], [11.664, 13.886, 6.468], [5.405, 10.888, 3.771], [1.513, 1.015, 0.781], [14.131, 12.56, 10.791], [4.829, 3.629, 14.014], [12.242, 11.024, 0.981], [8.321, 5.384, 7.913], [10.704, 3.27, 11.473], [0.447, 5.023, 7.252], [14.34, 2.244, 10.914], [3.584, 10.031, 7.43], [3.784, 11.768, 10.853], [12.648, 11.185, 4.755], [6.447, 3.291, 3.013], [2.293, 11.937, 13.743], [3.429, 3.163, 5.031], [12.307, 14.343, 2.746], [7.478, 12.815, 11.143], [8.273, 1.603, 9.451], [11.42, 3.176, 7.511], [0.271, 9.08, 6.884], [10.115, 10.215, 8.296], [1.521, 12.61, 2.941], [2.588, 8.692, 4.123], [9.832, 2.413, 1.854], [0.843, 8.553, 0.237], [6.13, 13.056, 7.973], [2.419, 0.034, 6.112], [12.427, 6.464, 14.173], [5.198, 2.471, 8.406], [7.745, 2.014, 13.163]], "Te": [[4.055, 7.426, 12.718], [13.03, 1.079, 8.001], [1.598, 9.208, 10.698], [8.469, 8.575, 2.177], [9.095, 1.521, 5.661], [6.906, 8.893, 8.052], [9.481, 13.398, 0.346], [6.973, 3.496, 5.495], [9.382, 6.523, 13.327], [7.775, 14.086, 4.151], [7.364, 5.659, 11.69], [5.766, 7.123, 2.656], [6.25, 11.603, 14.088], [4.329, 5.822, 6.792], [11.921, 9.17, 11.594], [7.72, 9.123, 13.827], [3.086, 5.04, 10.88], [3.131, 14.258, 10.362], [1.087, 13.306, 8.079], [4.804, 6.777, 9.31], [12.689, 4.002, 3.925], [13.825, 6.307, 5.051], [12.388, 7.923, 2.922], [3.171, 5.904, 2.123], [9.78, 5.25, 4.136], [2.76, 2.854, 9.065], [9.516, 8.194, 5.096], [14.02, 7.26, 10.505]]}}, "structure_relaxed_by_dft": {"cubic_cell_side_angstrom": 14.547, "positions_angstrom": {"As": [[13.609, 10.274, 2.654], [9.693, 9.122, 9.939], [13.326, 13.332, 4.709], [1.179, 1.985, 6.199], [12.662, 3.022, 12.337], [2.366, 10.208, 5.692], [12.947, 4.977, 8.374], [0.062, 0.45, 12.607], [5.854, 12.003, 9.55], [12.079, 12.935, 10.576], [9.543, 1.34, 11.482], [13.747, 5.641, 12.318], [4.695, 1.235, 5.973], [2.752, 8.333, 8.696], [7.516, 7.246, 6.91], [8.437, 4.319, 2.439], [2.483, 0.07, 2.982], [10.447, 6.738, 9.533], [5.399, 8.583, 4.633], [3.892, 11.613, 1.108], [8.531, 13.956, 8.924], [10.767, 12.426, 2.275], [6.103, 2.701, 12.451], [8.039, 0.776, 1.673], [6.287, 6.082, 14.0], [14.377, 6.74, 1.168], [0.643, 13.34, 0.467], [12.884, 10.81, 9.454], [7.747, 11.082, 3.134], [3.14, 8.196, 0.884]], "Se": [[12.303, 0.772, 13.296], [11.953, 7.042, 7.646], [1.145, 4.996, 13.512], [10.911, 11.826, 12.294], [4.942, 0.759, 13.392], [8.759, 10.763, 5.26], [14.411, 1.948, 4.211], [4.579, 13.734, 2.093], [11.853, 13.644, 6.659], [5.385, 10.802, 3.735], [1.563, 0.984, 0.941], [14.436, 12.971, 11.324], [5.294, 3.928, 14.386], [12.286, 11.181, 0.818], [8.603, 5.686, 8.382], [10.85, 3.24, 10.756], [0.514, 5.145, 7.298], [0.001, 2.27, 10.977], [3.889, 10.144, 7.618], [3.816, 12.712, 10.611], [12.375, 11.084, 4.57], [6.415, 3.3, 3.411], [2.391, 12.195, 13.812], [3.281, 2.97, 5.137], [12.12, 14.324, 2.854], [7.763, 12.629, 10.844], [7.884, 1.631, 9.757], [11.736, 3.307, 6.988], [0.31, 9.209, 6.547], [10.84, 10.385, 8.236], [1.199, 12.571, 2.738], [3.009, 8.207, 4.516], [9.792, 2.301, 2.255], [0.845, 8.696, 0.235], [6.554, 13.397, 7.66], [2.171, 14.277, 6.17], [12.512, 6.554, 14.174], [4.74, 1.465, 8.403], [8.311, 2.298, 13.346]], "Te": [[4.28, 7.611, 12.972], [13.416, 0.609, 8.025], [1.867, 9.526, 10.876], [8.428, 8.709, 2.002], [8.971, 1.091, 5.838], [7.465, 9.281, 8.517], [9.554, 13.666, 0.267], [6.912, 3.062, 5.888], [9.53, 7.047, 12.821], [7.631, 14.088, 4.059], [7.397, 5.78, 11.64], [5.83, 7.101, 2.441], [6.144, 11.866, 14.303], [4.117, 5.201, 7.267], [12.353, 9.562, 11.73], [7.615, 9.465, 13.868], [3.003, 5.503, 11.546], [3.349, 0.531, 11.46], [1.113, 13.648, 8.602], [4.865, 6.862, 9.46], [12.405, 3.739, 4.592], [14.444, 6.931, 5.429], [12.598, 7.844, 2.923], [3.159, 5.884, 2.047], [9.6, 5.13, 4.641], [2.968, 3.259, 8.837], [9.308, 8.148, 5.052], [14.373, 7.688, 10.531]]}}, "run_times": ["melt and quench on a learned NEP in LAMMPS, and an anneal on PET-MAD-S 1.6, 6 runs (97 to 103 atoms): 814 to 1,499 s each on 4 vCPUs (AMD EPYC, Intel Xeon).", "r²SCAN+rVV10 relaxation in VASP, 6 runs (97 to 103 atoms): 1,382 to 3,328 s each on 16 vCPUs (AMD EPYC, Intel Xeon).", "r²SCAN response to a field in VASP, 4 runs (97 to 103 atoms): 2,540 to 3,427 s each on 16 vCPUs (AMD EPYC).", "r²SCAN+rVV10 force constants in VASP, 4 runs (97 to 103 atoms): 635 to 1,044 s each on 16 vCPUs (AMD EPYC, Intel Xeon).", "r²SCAN+rVV10 elastic constants in VASP, 6 runs (97 to 103 atoms): 751 to 1,462 s each on 16 vCPUs (AMD EPYC, Intel Xeon).", "HSE06 levels in VASP, 4 runs (97 to 103 atoms): 154 to 370 s each on 16 vCPUs (AMD EPYC).", "r²SCAN optical spectrum in VASP, 4 runs (97 to 103 atoms): 423 to 846 s each on 16 vCPUs (AMD EPYC)."]}